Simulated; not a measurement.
{"formula": "Ag2MnF8", "space_group": "P-3m1", "property": "refractive index and optical absorption", "method": {"name": "r²SCAN+U by independent particles, moved to HSE06's gap, without excitons, local fields, phonons or spin–orbit coupling", "program": "dft", "known_error": "We have no test on magnets, and in our tests on 54 other crystals with direct gaps over 1.2 eV, it missed the refractive index measured below the gap by 3% on average."}, "notes": ["The onsets share the error of HSE06's gap. In our tests on 44 magnetic insulators of 3d metals, HSE06 missed the measured gap, mostly an edge of absorption, by 0.7 eV on average, and was usually too wide.", "The remaining notes are on the crystal's structure and ground state.", "r²SCAN+U can choose the wrong magnetic order, or give one to a crystal that really has none."], "caution": "Some of these results are doubtful; see the notes after them.", "structure": {"cell": {"a": 6.419, "c": 4.142}, "sites": [["Ag", "2d", "1/3", "2/3", 0.2127], ["Mn", "1a", 0, 0, 0], ["F", "2d", "1/3", "2/3", 0.715], ["F", "6i", 0.1354, 0.8646, 0.2422]], "relaxed_in": "r²SCAN+U (U = 1.7 eV on Mn)", "starting_structure": "a calculated one from the Alexandria database"}, "values": {"refractive_index_at_long_wavelengths": 2.33, "electronic_permittivity": 5.45, "refractive_index_at_589_nm": 3.04, "refractive_index_at_589_nm_by_polarisation": {"across c": 1.92, "along c": 4.5}, "birefringence_at_long_wavelengths": 1.329, "birefringence_at_589_nm": 2.576, "abbe_number": null, "onset_of_direct_absorption_at_1_per_μm_eV": 2.48, "onset_above_band_gap_eV": 0.04, "onset_of_direct_absorption_at_10_per_μm_eV": 2.54, "direct_absorption_at_589_nm_per_μm": 0, "efficiency_of_an_ideal_solar_cell_0.5_μm_thick_by_direct_absorption_percent": 12.8}, "ground_state": {"method": "r²SCAN+U", "program": "dft", "energy_above_hull_meV_per_atom": 76, "magnetic_order": "antiferromagnetic"}, "notes_on_the_results": {"notes": ["Every transition is moved up by 1.78 eV, which makes the least direct gap 2.45 eV, as in HSE06. That is also its band gap.", "The transition across r²SCAN+U's least direct gap is forbidden or nearly so: its Kane energy 2|p|²/m is under 0.01 eV. The first transition at that point whose mean Kane energy is 1 eV or more lies 0.21 eV higher. But absorption is strong just above that gap, so the transition across the least direct gap doesn't describe the edge.", "Some polarisation reaches 1 per μm at 2.47 eV, and at 2.70 eV all of them do, a spread of 0.23 eV. By axis, it is first reached at 2.70 eV across c and 2.47 eV along c.", "Up to 9 eV, the mean ε₂, smoothed by 0.1 eV, has peaks of 24 at 2.7 eV, 2.4 at 5.3 eV, 2.6 at 6.5 eV and 2.6 at 7.2 eV.", "The mean index rises by 2.9339 from 656 to 486 nm, for an Abbe number of 0.7, which doesn't count, since the crystal absorbs at or near those wavelengths.", "Sunlight (AM1.5G) offers 6.8 mA/cm² above the band gap of 2.45 eV, of which a film 500 nm thick on a mirror, with no reflection at its front, absorbs 6.5. With only the radiative loss of a perfect absorber with that gap, a film's efficiency would be 12.8%. That is as uncertain as the absorption near the edge.", "The shift exceeds the gap that it corrects, so the strength of the absorption near the edge is uncertain. Where that absorption is strong, the index is uncertain too, even at long wavelengths. In a magnet one shift for all transitions is crude, and those within an ion's own shell, which colour many such crystals, are missing.", "The remaining notes are on the crystal's structure and ground state.", "Another structure of this formula, one from Alexandria in space group C2/m, lies 37 meV per atom below the crystal.", "The crystal has moments on Ag, which has no U, and in our tests on such compounds the gap in r²SCAN+U was typically a third of HSE06's."]}, "run_times": {"this_property": ["HSE06 single point with band energies (22 atoms, 36 k-points, bands at 4 k-points, spin-polarised): 60 s on 16 vCPUs (AMD EPYC).", "r²SCAN+U single point with independent-particle optics (22 atoms, 144 k-points, 184 bands, k·p interpolation between the k-points, spin-polarised): 62 s on 16 vCPUs (AMD EPYC).", "r²SCAN+U single point with independent-particle optics (22 atoms, 144 k-points, 1 k-point for the optics, 39 empty bands, spin-polarised): 23 s on 16 vCPUs (AMD EPYC).", "Together these used 39 vCPU-minutes."]}}